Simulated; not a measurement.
{"formula": "Cu3NbTe4", "space_group": "P-43m", "property": "point defect", "of": {"defect": "Te vacancy"}, "method": {"name": "DD-RSH-CAM supercell at one k-point, with the atoms held where r²SCAN+rVV10 left them after a search in PBEsol, and corrected for its size", "program": "VASP 6.6.1, with our DFT code for the band gap and the permittivities, and pydefect 0.10.1 for the correction", "known_error": "Seven anion vacancies' levels were 0.2 eV from measured ones on average."}, "notes": ["Charges from +2 to −2 were calculated, in a supercell of 48 atoms whose images lie 10.2 Å apart. There, at one mean-value k-point, away from Γ, VASP relaxed eleven defect structures with PBEsol, and then, with r²SCAN+rVV10, the best at each charge that the defect held. A relaxation stops, often at its first step in the second functional, once it is predicted to gain under 4 meV more in the first or 8 meV in the second, and that gain is counted. One that runs out of steps may have up to 50 meV left. The size correction (after Kumagai and Oba) uses a static permittivity of 9.8.", "The remaining notes are on the crystal's structure and ground state.", "r²SCAN+rVV10 puts Cu's and Ag's filled d levels too high, so such a compound's gap is typically 0.6 to 1.1 eV too narrow, and can close."], "caution": "Some of these results are doubtful; see the notes after them.", "values": {"host_band_gap_eV": 1.63, "stable_charges": [1, 0, -1], "transition_levels": [{"charges": "+1/0", "above_valence_band_eV": 0.55, "below_conduction_band_eV": 1.07}, {"charges": "0/-1", "above_valence_band_eV": 1.51, "below_conduction_band_eV": 0.12}]}, "structure": {"cell": {"a": 5.906}, "sites": [["Cu", "3c", 0, 0.5, 0.5], ["Nb", "1b", 0.5, 0.5, 0.5], ["Te", "4e", 0.2408, 0.2408, 0.2408]], "relaxed_in": "r²SCAN+rVV10", "starting_structure": "a calculated one from the Materials Project"}, "ground_state": {"method": "r²SCAN+rVV10", "program": "our DFT code", "energy_above_hull_meV_per_atom": 0, "magnetic_order": "none"}, "notes_on_the_results": {"notes": ["VASP then ran DD-RSH-CAM on five of the defect's structures and on the perfect cell, with the atoms held. Those are the states that were stable in r²SCAN or might become so, and the hybrid hasn't tested any other charge. The valence-band top is the perfect cell's highest level, moved by r²SCAN's step from its k-point to the true top, and the gap of 1.6 eV is DD-RSH-CAM's by our DFT code. These values leave out spin–orbit coupling, which narrows the ground state's gap by 0.08 eV. DD-RSH-CAM's share of exact exchange falls from 100% at short range to 11% at long range, which is the inverse of the crystal's electronic permittivity, and is half way between at 0.4 Å. Where a band edge is made of d levels whose shell isn't full, DD-RSH-CAM's gap can be far too wide: by 1 to 3 eV in the monoxides from MnO to NiO (Liu et al., 2020, J. Phys.: Condens. Matter 32, 015502). In our tests it is 0.7 eV too wide in TiO₂, whose shell is empty, and in LiCoO₂, whose cobalt has no moment, it is 6.5 eV where HSE06 gives 4.2. In our tests DD-RSH-CAM gives Cu₂O its measured gap, but makes those of CuCl, CuBr and CuI 0.5 to 0.8 eV too wide.", "As the Fermi level rises through the gap, the defect's charge goes from +1 to 0, then −1. (+1/0) lies 0.55 eV above the valence-band top and 1.07 eV below the conduction-band bottom. (0/−1) lies 1.51 eV above the valence-band top and 0.12 eV below the conduction-band bottom.", "Counting from the valence-band top, the study from r²SCAN+rVV10's energies, in HSE06's gap of 1.5 eV, has (+1/0) at 0.71 eV; (0/−1) at 1.36 eV. That puts (+1/0) 0.81 eV and (0/−1) 0.17 eV below HSE06's conduction-band bottom.", "At a charge of +1, with one unpaired electron and 73% of the atoms' spin on one Nb, its 3 nearest Cu (at first 2.59 Å away) move about 0.35 Å outwards, and its nearest Nb (at first 2.65 Å away) moves about 0.05 Å outwards. At a charge of 0, its 3 nearest Cu (at first 2.59 Å away) move by up to 0.3 Å inwards, and its nearest Nb (at first 2.65 Å away) moves about 0.1 Å outwards. At a charge of −1, with one unpaired electron and 71% of the atoms' spin on one Nb, its 3 nearest Cu (at first 2.59 Å away) move by 0.1 to 0.6 Å inwards, and its nearest Nb (at first 2.65 Å away) moves about 0.05 Å outwards.", "At a charge of −2, DD-RSH-CAM leaves a force of 1.0 eV/Å, net of any in the perfect cell, on an atom of a localised state that misses being stable by 0.47 eV, so that state might gain up to some tenths of an eV by relaxing."]}, "run_times": {"this_property": ["Our DFT code, r²SCAN DFPT permittivity and Born charges with their ground state (8 atoms, 5×5×5 k-mesh, further k-points of its own for the field's response): 46 s on 4 vCPUs (AMD EPYC).", "Our DFT code, RPA@r²SCAN dielectric matrix at one q-point with its ground state (8 atoms, 4 k-points, 859 empty bands, 150 eV screening cutoff): 8 s on 16 vCPUs (AMD EPYC).", "Our DFT code, DD-RSH-CAM single point (8 atoms, 5×5×5 k-mesh): 43 s on 16 vCPUs (AMD EPYC).", "Our DFT code, DD-RSH-CAM's screened stand-in single point with band energies (8 atoms, 5×5×5 k-mesh, bands at 5 k-points): 2.2 min on 16 vCPUs (AMD EPYC).", "Our DFT code, r²SCAN single point, 2 runs (8 atoms): 13 s (256 k-points) and 15 s (54 k-points) on 4 vCPUs.", "Our DFT code, r²SCAN single point with band energies, 3 runs (8 atoms): from 7 s (54 k-points, bands at 19 k-points) to 11 s (5×5×5 k-mesh, bands at 4 k-points) on 4 vCPUs (Intel Xeon), summing to 26 s.", "Our DFT code, HSE06 single point with band energies (8 atoms, 5×5×5 k-mesh, bands at 5 k-points): 77 s on 16 vCPUs (AMD EPYC).", "Our DFT code, r²SCAN DFPT Γ-point phonons, permittivity and Born charges with their ground state (8 atoms, 5×5×5 k-mesh, further k-points of its own for the field's response): 90 s on 16 vCPUs (AMD EPYC).", "pydefect, finite-size charge corrections, 17 runs: 1 to 3 s each on 4 vCPUs (AMD EPYC), summing to 36 s.", "Its runs, timed or not, include those on the perfect crystal, and the semilocal search for the defect's structures."]}}